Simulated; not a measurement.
{"formula": "PrOCl", "space_group": "P4/nmm", "property": "dielectric response", "method": {"name": "r²SCAN perturbation theory, at 0 K", "program": "our DFT code", "known_error": "In our tests against measurements, in r²SCAN, electronic permittivities of main-group and closed-shell compounds were typically 4% too high (65 crystals), and static ones under 20 were 4% off (85, mostly measured at room temperature); in oxides with 4f in the core, three electronic ones were within 7% and four static ones under 30 were 1 to 22% off."}, "notes": ["The indices and the reflectance, at normal incidence, hold well below the gap and above the vibrations, and the polarisability is by Clausius and Mossotti's relation. A single permittivity is a mean over directions, and the single index and the reflectance follow from the mean electronic permittivity. The principal indices are listed lowest first, and the birefringence is their spread.", "Tensors have x along a and y in the plane of a and b, and a Born tensor is that of the atom at its site's listed position, with a row for each direction of the field.", "The listed frequencies are harmonic, at Γ and transverse, with each degenerate set given once. Stability away from Γ wasn't calculated.", "The remaining notes are on the crystal's structure and ground state.", "Pr is calculated as trivalent, with its 4f electrons held in the core, so their moment and levels are left out. Its PAW file is pslibrary's, regenerated with an added f projector that was set by agreement with VASP.", "Pr's filled 4f level can really lie above the anions' bands, and narrow the gap greatly.", "The gap in r²SCAN is usually too narrow, unless a real 4f level lies inside it."], "values": {"static_permittivity": 13.4, "electronic_permittivity": 4.06, "ionic_permittivity": 9.33, "refractive_index": 2.01, "principal_refractive_indices": [1.973, 2.035, 2.035], "birefringence": 0.062, "reflectance_below_the_gap": 0.113, "electronic_polarisability_Å3_per_formula_unit": 6.91, "static_permittivity_tensor": [[15.1, 0, 0], [0, 15.1, 0], [0, 0, 10.0]], "electronic_permittivity_tensor": [[4.14, 0, 0], [0, 4.14, 0], [0, 0, 3.89]], "born_charges_e": [{"site": "Pr", "mean": 3.99, "tensor": [[4.22, 0, 0], [0, 4.22, 0], [0, 0, 3.54]]}, {"site": "O", "mean": -2.61, "tensor": [[-2.89, 0, 0], [0, -2.89, 0], [0, 0, -2.06]]}, {"site": "Cl", "mean": -1.38, "tensor": [[-1.33, 0, 0], [0, -1.33, 0], [0, 0, -1.48]]}], "infrared_active_frequencies_cm-1": [110, 159, 344, 479], "permittivity_that_each_adds": [4.36, 1.71, 2.92, 0.33], "other_optical_frequencies_cm-1": [122, 178, 186, 214, 362, 471], "highest_polar_longitudinal_frequency_cm-1": 545}, "structure": {"origin_choice": 2, "cell": {"a": 4.092, "c": 6.847}, "sites": [["Pr", "2c", 0.25, 0.25, 0.175], ["O", "2a", 0.75, 0.25, 0], ["Cl", "2c", 0.25, 0.25, 0.6284]], "relaxed_in": "r²SCAN", "starting_structure": "a measured one from the Crystallography Open Database"}, "ground_state": {"method": "r²SCAN", "program": "our DFT code", "energy_above_hull_meV_per_atom": 0, "magnetic_order_without_4f_moments": "none"}, "notes_on_the_results": {"notes": ["Of the 9.33 that the ions add to the mean permittivity, 4.36 comes from the vibration at 110 cm⁻¹ (kinetic energy 81% Cl and 18% Pr), 2.92 from that at 344 cm⁻¹ (91% O) and 1.71 from that at 159 cm⁻¹ (78% Cl and 21% Pr). The polar vibrations' mean frequency, weighted by what each adds and taken over inverse squares, is 143 cm⁻¹.", "The lowest optical vibration's kinetic energy is 81% Cl and 18% Pr, and the highest one's 91% O.", "The structure's symmetry forbids piezoelectricity."]}, "run_times": {"this_property": ["Our DFT code, r²SCAN DFPT Γ-point phonons, permittivity and Born charges with their ground state (6 atoms, 72 k-points, 144-point k-mesh for the field's response in a reduced basis, 480-point k-mesh for the sum of the electric susceptibility): 1.9 min on 4 vCPUs (AMD EPYC)."]}}